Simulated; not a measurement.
{"formula": "Ba2BiAlS5", "space_group": "Cmc2_1", "property": "refractive index and optical absorption", "method": {"name": "r²SCAN+rVV10 by independent particles, moved to HSE06's gap, without excitons, local fields, phonons or spin–orbit coupling", "program": "dft", "known_error": "In our tests on 54 crystals with direct gaps over 1.2 eV, it missed the refractive index measured below the gap by 3% on average, while Abbe numbers were about a quarter too high, and absorption near the edge was often only half the measured."}, "notes": ["If p, d or f levels of Bi form a band edge, spin–orbit coupling mixes them, which can brighten a weak or forbidden transition, though not one that parity forbids, and can shrink the spread between polarisations.", "The onsets share the error of HSE06's gap. In our tests on 56 compounds of Tl, Pb or Bi, HSE06 without spin–orbit coupling missed the measured gap by 0.5 eV on average, and was usually too wide.", "Coordinates of k are in the reciprocal axes of the conventional cell.", "The remaining notes are on the crystal's structure and ground state.", "Without spin–orbit coupling, the gap in r²SCAN+rVV10 of a compound of Pb, Bi or Po can be far wider than the real one, as it is in PbTe and Bi₂Te₃.", "With spin–orbit coupling a gap in r²SCAN+rVV10 is usually too narrow, so it needn't be nearer the real one than the gap without."], "caution": "Some of these results are doubtful; see the notes after them.", "structure": {"cell": {"a": 4.065, "b": 17.929, "c": 13.096}, "sites": [["Ba", "4a", 0, 0.1133, 0], ["Ba", "4a", 0, 0.1317, 0.3543], ["Bi", "4a", 0, 0.2027, 0.651], ["Al", "4a", 0, 0.4491, 0.2654], ["S", "4a", 0, 0.0264, 0.6791], ["S", "4a", 0, 0.2903, 0.0091], ["S", "4a", 0, 0.3255, 0.3072], ["S", "4a", 0, 0.346, 0.6748], ["S", "4a", 0, 0.4928, 0.9143]], "relaxed_in": "r²SCAN+rVV10", "starting_structure": "a calculated one from the Alexandria database"}, "values": {"refractive_index_at_long_wavelengths": 2.46, "electronic_permittivity": 6.05, "refractive_index_at_589_nm": 2.63, "refractive_index_at_589_nm_by_polarisation": {"along a": 2.69, "along b": 2.59, "along c": 2.59}, "birefringence_at_long_wavelengths": 0.082, "birefringence_at_589_nm": 0.105, "abbe_number": 11, "onset_of_direct_absorption_at_1_per_μm_eV": 3.04, "onset_above_band_gap_eV": 0.26, "onset_of_direct_absorption_at_10_per_μm_eV": 3.68, "direct_absorption_at_589_nm_per_μm": 0, "efficiency_of_an_ideal_solar_cell_0.5_μm_thick_by_direct_absorption_percent": 3.8}, "ground_state": {"method": "r²SCAN+rVV10", "program": "dft", "energy_above_hull_meV_per_atom": 33, "magnetic_order": "none"}, "notes_on_the_results": {"notes": ["Every transition is moved up by 0.42 eV, which makes the least direct gap 2.97 eV, as in HSE06. The band gap in HSE06 is 2.77 eV, and without phonons nothing is absorbed between the two.", "The transition across r²SCAN+rVV10's least direct gap, at a point near k = (0, 0.77, 0), is weak: its Kane energy 2|p|²/m is 0.20 eV, as a mean over polarisations (0.00 along a, 0.02 along b and 0.59 along c). The first transition at that point whose mean Kane energy is 1 eV or more lies 0.72 eV higher.", "Some polarisation reaches 1 per μm at 2.98 eV, and at 3.27 eV all of them do, a spread of 0.29 eV. By axis, it is first reached at 3.27 eV along a, 3.09 eV along b and 2.98 eV along c.", "Up to 10 eV, the mean ε₂, smoothed by 0.1 eV, has peaks of 11 at 4.9 eV and 7.6 at 6.4 eV.", "Sunlight (AM1.5G) offers 3.3 mA/cm² above the band gap of 2.77 eV, of which a film 500 nm thick on a mirror, with no reflection at its front, absorbs 1.7 by direct transitions. With only the radiative loss of a perfect absorber with that gap, a film's efficiency would be 3.8%.", "Spin–orbit coupling, which is left out, narrows the least direct gap by 0.50 eV, and may move the onsets by as much. The Abbe number would be lower, with the edge so near to blue light. A solar cell's efficiency could be far from this one.", "The remaining notes are on the crystal's structure and ground state.", "The crystal lies 33 meV per atom above another structure of this formula, one built by analogy with a form of Ba₂BiGaS₅, in space group Pnma."]}, "run_times": {"this_property": ["HSE06 single point with band energies (18 atoms, 20 k-points, bands at 6 k-points): 28 s on 16 vCPUs (AMD EPYC).", "r²SCAN+rVV10 single point with independent-particle optics (18 atoms, 40 k-points, 20-point k-mesh for the optics, 174 bands, k·p interpolation between the k-points): 1.8 min on 4 vCPUs (AMD EPYC).", "r²SCAN+rVV10 single point with independent-particle optics (18 atoms, 40 k-points, 1 k-point for the optics, 58 empty bands): 69 s on 4 vCPUs (AMD EPYC).", "Together these used 19 vCPU-minutes."]}}